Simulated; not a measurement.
{"formula": "TlMnO3", "space_group": "C2/c", "property": "effective masses", "method": {"name": "r²SCAN+U without spin–orbit coupling or phonons, as the bare bands' conductivity masses, averaged over each edge's carriers at 300 K", "program": "The DFT code and BoltzTraP2 26.3.1", "known_error": "We have no test on magnets, whose masses depend strongly on the functional and the U."}, "notes": ["A carrier's mass is the harmonic mean over directions.", "The distance to the next band is the least at one k-point, among the states within 0.1 eV of the edge.", "The moments are held in their order, which a real crystal may have lost at 300 K. Another order, even of nearly the same energy, can halve or double a heavy mass.", "These masses can depend strongly on the U, and with the same U two codes differed by a quarter in one of our tests. Real carriers in such a crystal may hop as small polarons, which are left out.", "The remaining notes are on the crystal's structure and ground state.", "Another structure of this formula, one from the Materials Project in space group P6_3cm, lies 18 meV per atom below the crystal.", "In our tests on oxides, the gap in r²SCAN with a U missed measured ones by 0.5 eV on average, and was about as often too wide as too narrow.", "r²SCAN+U can choose the wrong magnetic order, or give one to a crystal that really has none.", "With a U, an order of the d orbitals can distort a crystal far more than it really does."], "caution": "Some of these results are doubtful; see the notes after them.", "structure": {"cell": {"a": 9.124, "b": 5.721, "c": 5.529, "beta": 125.82}, "sites": [["Tl", "4e", 0, 0.2331, 0.25], ["Mn", "4c", 0.25, 0.25, 0], ["O", "4e", 0, 0.8475, 0.25], ["O", "8f", 0.2078, 0.4142, 0.2586]], "relaxed_in": "r²SCAN+U (U = 1.7 eV on Mn)", "starting_structure": "a calculated one from the Open Quantum Materials Database"}, "values": {"electron_mass_mₑ": 0.43, "electron_masses_by_direction_mₑ": {"at 11° from the normal to the bc plane": 0.31, "across that direction": 0.53}, "electron_density_of_states_mass_mₑ": 0.44, "effective_density_of_conduction_states_at_300_K_per_cm3": 7.2e+18, "distance_to_the_next_conduction_band_of_its_spin_eV": 0.92, "hole_mass_mₑ": 1.7, "hole_masses_by_direction_mₑ": {"at 2° from c": 1.0, "along b": 1.9, "at 2° from the normal to the bc plane": 4.0}, "hole_density_of_states_mass_mₑ": 4.0, "effective_density_of_valence_states_at_300_K_per_cm3": 2e+20, "distance_to_the_next_valence_band_of_its_spin_eV": 0.3}, "ground_state": {"method": "r²SCAN+U", "program": "dft", "energy_above_hull_meV_per_atom": 58, "magnetic_order": "antiferromagnetic"}, "notes_on_the_results": {"notes": ["The gap of these bands, 0.32 eV, is well under HSE06's, 1.22, but HSE06 can overstate the gaps of such compounds, so either may be the nearer.", "The real crystal may be a metal, without these band edges.", "The magnetic cell is twice as large as the crystal's primitive cell. That folds the bands, so the next band can be the same one, brought from another wavevector.", "The remaining notes are on the crystal's structure and ground state.", "The crystal's relaxation began in space group R-3c with 10 atoms in the primitive cell, and didn't keep that symmetry.", "Against the structure on which the magnetic orders were first compared, the lowest one's relaxation strains the crystal by up to 5.2% and shifts atoms by up to 0.20 Å."]}, "run_times": {"this_property": ["r²SCAN+U single point with band energies, 6 runs (20 atoms, 160 k-points, spin-polarised): from 15 s (bands at 74 k-points) to 91 s (bands at 320 k-points) on 16 vCPUs, summing to 4.8 min.", "BoltzTraP2, band interpolation and Boltzmann transport (20 atoms, 6 bands, 582 irreducible k-points): 8 s on 4 vCPUs (AMD EPYC).", "Together these used 77 vCPU-minutes."]}}